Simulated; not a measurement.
{"material": "amorphous InYO₃ on GaN", "family": "amorphous insulators on GaN and silicon carbide", "design": {"channel": "GaN", "host": "Y", "guest": "In", "share": 0.5, "nitrogen": 0}, "what": "one periodic stack of amorphous InYO₃ and GaN(0001), with two interfaces", "formula": "Ga120In22Y22H18N120O75", "method": "Quenched from the melt with the learned potential PET-MAD, and partly relaxed in r²SCAN with the channel's inner planes held. The barriers use this stack's line-up, HSE06 edges for the channel, and dielectric-dependent PBE0 edges for the vibrating glass. The channel is two mirrored halves, whose backs are capped with hydrogen and face each other across a gap.", "check_against_measurements": {"summary": "Barriers for holes were compared with 18 photoemission values from three groups, mostly of simple oxides on GaN. A change of insulator within one group's values was 0.63 eV off, against 1.03 eV for predicting no change, but among the metal oxides alone it was hardly better than predicting no change. Barriers for electrons failed the same check (1.6 eV off, no better than no change), and oxynitrides, the interface's own dipole and the other properties are unchecked.", "properties": {"barrier for holes": {"bar": "missed, with an error in a change of 0.63 eV, where 0.5 was allowed and predicting no change gives 1.03", "least_change_taken_as_resolved": "0.65 eV"}}, "failed": {"barrier for electrons": "an error in a change of 1.63 eV, against a bar of 0.50 and 1.60 for predicting no change"}}, "known_limit": "Against 12 measured cases on GaN and SiC, ten of this method's conduction edges were within about 0.8 eV, as often high as low. MgO's was about 3 eV too low, and that of an oxide of Al and Ti 1.5 eV too high. So a change in the barrier for electrons between insulators was no better than predicting none.", "caveats": ["By our own rule, a cell is partly crystallised if its cations' strongest Bragg peak is over half a perfect crystal's. Glassy ones have 0.15 to 0.4 of it, and some lie between.", "The hybrid's gaps of these glasses can miss those of real films by about 2 eV either way. Silica's is 9.9 eV against a measured 8.9 (Afanas'ev and Stesmans, 2000), and MgO's barriers on GaN are 2.3 eV for holes and 0.1 for electrons, against a measured 1.2 and 2.8 (Supardan and colleagues, 2019)."], "quench_ps": 13.8, "partly_crystallised": false, "strongest_bragg_peak_of_the_cations": 0.357, "barriers_ev": {"electrons": -0.752, "holes": 1.613}, "r2scan_gap_at_one_k_point_ev": 1.695, "largest_force_left_ev_angstrom": 0.038, "structure_from_learned_potential": {"lattice_angstrom": [[9.567, 5.524, 0.0], [-9.567, 5.524, 0.0], [0.0, 0.0, 47.923]], "sites_fractional": [["Ga", 0.0031, 0.5008, 0.5862], ["Ga", 0.1609, 0.8293, 0.5884], ["Ga", 0.9945, 0.9964, 0.584], ["Ga", 0.1643, 0.3331, 0.5834], ["Ga", 0.3332, 0.6648, 0.5866], ["Ga", 0.3345, 0.164, 0.5862], ["Ga", 0.4956, 0.4959, 0.5846], ["Ga", 0.6647, 0.8351, 0.5829], ["Ga", 0.4953, 0.9962, 0.5881], ["Ga", 0.6678, 0.3333, 0.5853], ["Ga", 0.8292, 0.6607, 0.5867], ["Ga", 0.8338, 0.1677, 0.5851], ["N", 0.1679, 0.669, 0.5728], ["N", 0.3293, 0.9956, 0.5735], ["N", 0.1664, 0.1633, 0.5726], ["N", 0.3316, 0.4986, 0.5711], ["N", 0.4956, 0.8339, 0.572], ["N", 0.4991, 0.3297, 0.5721], ["N", 0.665, 0.6648, 0.5721], ["N", 0.8329, 0.0018, 0.5709], ["N", 0.6624, 0.1628, 0.573], ["N", 0.8341, 0.498, 0.5722], ["N", 0.996, 0.8296, 0.5728], ["N", 0.9976, 0.3331, 0.5712], ["Ga", 0.1671, 0.6674, 0.5322], ["Ga", 0.3327, 0.9987, 0.5324], ["Ga", 0.1672, 0.1662, 0.5315], ["Ga", 0.3335, 0.5006, 0.531], ["Ga", 0.4984, 0.8336, 0.5315], ["Ga", 0.4999, 0.3326, 0.5314], ["Ga", 0.667, 0.6661, 0.5315], ["Ga", 0.8335, 0.0007, 0.5307], ["Ga", 0.6655, 0.1655, 0.532], ["Ga", 0.8338, 0.4999, 0.5317], ["Ga", 0.9998, 0.8321, 0.5319], ["Ga", 0.9993, 0.3337, 0.5311], ["N", 0.0, 0.5, 0.5179], ["N", 0.1667, 0.8333, 0.5179], ["N", 0.0, 0.0, 0.5179], ["N", 0.1667, 0.3333, 0.5179], ["N", 0.3333, 0.6667, 0.5179], ["N", 0.3333, 0.1667, 0.5179], ["N", 0.5, 0.5, 0.5179], ["N", 0.6667, 0.8333, 0.5179], ["N", 0.5, 0.0, 0.5179], ["N", 0.6667, 0.3333, 0.5179], ["N", 0.8333, 0.6667, 0.5179], ["N", 0.8333, 0.1667, 0.5179], ["Ga", 0.0, 0.5, 0.4771], ["Ga", 0.1667, 0.8333, 0.4771], ["Ga", 0.0, 0.0, 0.4771], ["Ga", 0.1667, 0.3333, 0.4771], ["Ga", 0.3333, 0.6667, 0.4771], ["Ga", 0.3333, 0.1667, 0.4771], ["Ga", 0.5, 0.5, 0.4771], ["Ga", 0.6667, 0.8333, 0.4771], ["Ga", 0.5, 0.0, 0.4771], ["Ga", 0.6667, 0.3333, 0.4771], ["Ga", 0.8333, 0.6667, 0.4771], ["Ga", 0.8333, 0.1667, 0.4771], ["N", 0.1667, 0.6667, 0.4637], ["N", 0.3333, 1.0, 0.4637], ["N", 0.1667, 0.1667, 0.4637], ["N", 0.3333, 0.5, 0.4637], ["N", 0.5, 0.8333, 0.4637], ["N", 0.5, 0.3333, 0.4637], ["N", 0.6667, 0.6667, 0.4637], ["N", 0.8333, 1.0, 0.4637], ["N", 0.6667, 0.1667, 0.4637], ["N", 0.8333, 0.5, 0.4637], ["N", 0.0, 0.8333, 0.4637], ["N", 1.0, 0.3333, 0.4637], ["Ga", 0.1667, 0.6667, 0.4229], ["Ga", 0.3333, 1.0, 0.4229], ["Ga", 0.1667, 0.1667, 0.4229], ["Ga", 0.3333, 0.5, 0.4229], ["Ga", 0.5, 0.8333, 0.4229], ["Ga", 0.5, 0.3333, 0.4229], ["Ga", 0.6667, 0.6667, 0.4229], ["Ga", 0.8333, 1.0, 0.4229], ["Ga", 0.6667, 0.1667, 0.4229], ["Ga", 0.8333, 0.5, 0.4229], ["Ga", 0.0, 0.8333, 0.4229], ["Ga", 1.0, 0.3333, 0.4229], ["N", 0.0, 0.5, 0.4095], ["N", 0.1667, 0.8333, 0.4095], ["N", 0.0, 0.0, 0.4095], ["N", 0.1667, 0.3333, 0.4095], ["N", 0.3333, 0.6667, 0.4095], ["N", 0.3333, 0.1667, 0.4095], ["N", 0.5, 0.5, 0.4095], ["N", 0.6667, 0.8333, 0.4095], ["N", 0.5, 0.0, 0.4095], ["N", 0.6667, 0.3333, 0.4095], ["N", 0.8333, 0.6667, 0.4095], ["N", 0.8333, 0.1667, 0.4095], ["Ga", 0.0, 0.5, 0.3687], ["Ga", 0.1667, 0.8333, 0.3687], ["Ga", 0.0, 0.0, 0.3687], ["Ga", 0.1667, 0.3333, 0.3687], ["Ga", 0.3333, 0.6667, 0.3687], ["Ga", 0.3333, 0.1667, 0.3687], ["Ga", 0.5, 0.5, 0.3687], ["Ga", 0.6667, 0.8333, 0.3687], ["Ga", 0.5, 0.0, 0.3687], ["Ga", 0.6667, 0.3333, 0.3687], ["Ga", 0.8333, 0.6667, 0.3687], ["Ga", 0.8333, 0.1667, 0.3687], ["N", 0.1667, 0.6667, 0.3553], ["N", 0.3333, 1.0, 0.3553], ["N", 0.1667, 0.1667, 0.3553], ["N", 0.3333, 0.5, 0.3553], ["N", 0.5, 0.8333, 0.3553], ["N", 0.5, 0.3333, 0.3553], ["N", 0.6667, 0.6667, 0.3553], ["N", 0.8333, 1.0, 0.3553], ["N", 0.6667, 0.1667, 0.3553], ["N", 0.8333, 0.5, 0.3553], ["N", 0.0, 0.8333, 0.3553], ["N", 1.0, 0.3333, 0.3553], ["H", 0.3333, 1.0, 0.3341], ["H", 0.1667, 0.1667, 0.3341], ["H", 0.3333, 0.5, 0.3341], ["H", 0.5, 0.8333, 0.3341], ["H", 0.6667, 0.6667, 0.3341], ["H", 0.6667, 0.1667, 0.3341], ["H", 0.8333, 0.5, 0.3341], ["H", 0.0, 0.8333, 0.3341], ["H", 1.0, 0.3333, 0.3341], ["Ga", 0.003, 0.5005, 0.9968], ["Ga", 0.1717, 0.8336, 0.9984], ["Ga", 0.0025, 0.0025, 0.0015], ["Ga", 0.1723, 0.3364, 0.9978], ["Ga", 0.3354, 0.6668, 0.0013], ["Ga", 0.3352, 0.1677, 0.9993], ["Ga", 0.5051, 0.5011, 0.002], ["Ga", 0.6691, 0.833, 0.0], ["Ga", 0.5018, 0.9985, 0.0015], ["Ga", 0.6655, 0.3268, 0.0003], ["Ga", 0.8366, 0.6674, 0.0006], ["Ga", 0.8385, 0.1681, 1.0], ["N", 0.1665, 0.6656, 0.013], ["N", 0.3346, 0.0007, 0.0131], ["N", 0.1706, 0.1707, 0.0129], ["N", 0.3357, 0.4994, 0.0135], ["N", 0.5029, 0.8326, 0.014], ["N", 0.5008, 0.3313, 0.0139], ["N", 0.672, 0.6691, 0.0142], ["N", 0.8347, 0.0004, 0.014], ["N", 0.6699, 0.1643, 0.014], ["N", 0.8348, 0.4978, 0.0122], ["N", 0.0048, 0.834, 0.013], ["N", 0.006, 0.3368, 0.0122], ["Ga", 0.1658, 0.6662, 0.0536], ["Ga", 0.333, 0.9999, 0.0538], ["Ga", 0.1678, 0.1682, 0.0537], ["Ga", 0.3329, 0.4993, 0.0541], ["Ga", 0.5007, 0.8332, 0.0544], ["Ga", 0.5, 0.3325, 0.0542], ["Ga", 0.6677, 0.6675, 0.0545], ["Ga", 0.8332, 0.0002, 0.0542], ["Ga", 0.6674, 0.1665, 0.0543], ["Ga", 0.8341, 0.4995, 0.0534], ["Ga", 0.0011, 0.8334, 0.0538], ["Ga", 0.0014, 0.3345, 0.0532], ["N", 0.0, 0.5, 0.0676], ["N", 0.1667, 0.8333, 0.0676], ["N", 0.0, 0.0, 0.0676], ["N", 0.1667, 0.3333, 0.0676], ["N", 0.3333, 0.6667, 0.0676], ["N", 0.3333, 0.1667, 0.0676], ["N", 0.5, 0.5, 0.0676], ["N", 0.6667, 0.8333, 0.0676], ["N", 0.5, 0.0, 0.0676], ["N", 0.6667, 0.3333, 0.0676], ["N", 0.8333, 0.6667, 0.0676], ["N", 0.8333, 0.1667, 0.0676], ["Ga", 0.0, 0.5, 0.1084], ["Ga", 0.1667, 0.8333, 0.1084], ["Ga", 0.0, 0.0, 0.1084], ["Ga", 0.1667, 0.3333, 0.1084], ["Ga", 0.3333, 0.6667, 0.1084], ["Ga", 0.3333, 0.1667, 0.1084], ["Ga", 0.5, 0.5, 0.1084], ["Ga", 0.6667, 0.8333, 0.1084], ["Ga", 0.5, 0.0, 0.1084], ["Ga", 0.6667, 0.3333, 0.1084], ["Ga", 0.8333, 0.6667, 0.1084], ["Ga", 0.8333, 0.1667, 0.1084], ["N", 0.1667, 0.6667, 0.1217], ["N", 0.3333, 1.0, 0.1217], ["N", 0.1667, 0.1667, 0.1217], ["N", 0.3333, 0.5, 0.1217], ["N", 0.5, 0.8333, 0.1217], ["N", 0.5, 0.3333, 0.1217], ["N", 0.6667, 0.6667, 0.1217], ["N", 0.8333, 1.0, 0.1217], ["N", 0.6667, 0.1667, 0.1217], ["N", 0.8333, 0.5, 0.1217], ["N", 0.0, 0.8333, 0.1217], ["N", 1.0, 0.3333, 0.1217], ["Ga", 0.1667, 0.6667, 0.1626], ["Ga", 0.3333, 1.0, 0.1626], ["Ga", 0.1667, 0.1667, 0.1626], ["Ga", 0.3333, 0.5, 0.1626], ["Ga", 0.5, 0.8333, 0.1626], ["Ga", 0.5, 0.3333, 0.1626], ["Ga", 0.6667, 0.6667, 0.1626], ["Ga", 0.8333, 1.0, 0.1626], ["Ga", 0.6667, 0.1667, 0.1626], ["Ga", 0.8333, 0.5, 0.1626], ["Ga", 0.0, 0.8333, 0.1626], ["Ga", 1.0, 0.3333, 0.1626], ["N", 0.0, 0.5, 0.1759], ["N", 0.1667, 0.8333, 0.1759], ["N", 0.0, 0.0, 0.1759], ["N", 0.1667, 0.3333, 0.1759], ["N", 0.3333, 0.6667, 0.1759], ["N", 0.3333, 0.1667, 0.1759], ["N", 0.5, 0.5, 0.1759], ["N", 0.6667, 0.8333, 0.1759], ["N", 0.5, 0.0, 0.1759], ["N", 0.6667, 0.3333, 0.1759], ["N", 0.8333, 0.6667, 0.1759], ["N", 0.8333, 0.1667, 0.1759], ["Ga", 0.0, 0.5, 0.2168], ["Ga", 0.1667, 0.8333, 0.2168], ["Ga", 0.0, 0.0, 0.2168], ["Ga", 0.1667, 0.3333, 0.2168], ["Ga", 0.3333, 0.6667, 0.2168], ["Ga", 0.3333, 0.1667, 0.2168], ["Ga", 0.5, 0.5, 0.2168], ["Ga", 0.6667, 0.8333, 0.2168], ["Ga", 0.5, 0.0, 0.2168], ["Ga", 0.6667, 0.3333, 0.2168], ["Ga", 0.8333, 0.6667, 0.2168], ["Ga", 0.8333, 0.1667, 0.2168], ["N", 0.1667, 0.6667, 0.2301], ["N", 0.3333, 1.0, 0.2301], ["N", 0.1667, 0.1667, 0.2301], ["N", 0.3333, 0.5, 0.2301], ["N", 0.5, 0.8333, 0.2301], ["N", 0.5, 0.3333, 0.2301], ["N", 0.6667, 0.6667, 0.2301], ["N", 0.8333, 1.0, 0.2301], ["N", 0.6667, 0.1667, 0.2301], ["N", 0.8333, 0.5, 0.2301], ["N", 0.0, 0.8333, 0.2301], ["N", 1.0, 0.3333, 0.2301], ["H", 0.3333, 1.0, 0.2514], ["H", 0.1667, 0.1667, 0.2514], ["H", 0.3333, 0.5, 0.2514], ["H", 0.5, 0.8333, 0.2514], ["H", 0.6667, 0.6667, 0.2514], ["H", 0.6667, 0.1667, 0.2514], ["H", 0.8333, 0.5, 0.2514], ["H", 0.0, 0.8333, 0.2514], ["H", 1.0, 0.3333, 0.2514], ["O", 0.8019, 0.5528, 0.785], ["O", 0.0225, 0.8784, 0.9151], ["O", 0.4439, 0.1378, 0.7565], ["Y", 0.2569, 0.8243, 0.8146], ["In", 0.5428, 0.766, 0.8198], ["Y", 0.1662, 0.8976, 0.8806], ["O", 0.0762, 0.8301, 0.8377], ["O", 0.4911, 0.3765, 0.7913], ["In", 0.3952, 0.7706, 0.7102], ["O", 0.9252, 0.139, 0.8425], ["O", 0.0408, 0.4176, 0.7722], ["O", 0.1996, 0.6152, 0.822], ["In", 0.8585, 0.4191, 0.7681], ["In", 0.361, 0.4221, 0.8206], ["O", 0.4242, 0.3031, 0.844], ["O", 0.754, 0.2565, 0.7975], ["O", 0.6732, 0.3362, 0.6245], ["Y", 0.8671, 0.6798, 0.8235], ["Y", 0.5659, 0.6938, 0.886], ["O", 0.329, 0.1616, 0.9602], ["O", 0.6858, 0.3141, 0.6784], ["O", 0.8016, 0.1809, 0.9043], ["O", 0.5972, 0.2956, 0.9077], ["O", 0.1487, 0.3232, 0.6214], ["In", 0.1621, 0.1701, 0.6413], ["O", 0.916, 0.6633, 0.682], ["O", 0.4153, 0.5833, 0.8512], ["In", 0.4771, 0.1378, 0.9374], ["In", 0.9605, 0.8147, 0.6492], ["In", 0.7488, 0.6594, 0.7014], ["O", 0.778, 0.8149, 0.6693], ["O", 0.98, 0.9966, 0.6236], ["O", 0.9713, 0.1106, 0.7153], ["Y", 0.6651, 0.4756, 0.9378], ["O", 0.1874, 0.3486, 0.958], ["O", 0.8457, 0.1766, 0.9618], ["In", 0.5364, 0.0009, 0.8678], ["Y", 0.3042, 0.9688, 0.6573], ["In", 0.8093, 0.9915, 0.6469], ["O", 0.6253, 0.1995, 0.8553], ["O", 0.6409, 0.3027, 0.9626], ["O", 0.9996, 0.011, 0.9635], ["Y", 0.6211, 0.3237, 0.8213], ["Y", 0.624, 0.0604, 0.771], ["In", 0.8507, 0.8452, 0.9404], ["O", 0.3463, 0.6037, 0.7368], ["O", 0.2967, 0.3065, 0.7351], ["O", 0.1217, 0.0011, 0.6693], ["O", 0.84, 0.6697, 0.961], ["O", 0.3442, 0.6648, 0.9632], ["O", 0.5683, 0.5308, 0.6772], ["O", 0.182, 0.8259, 0.9597], ["O", 0.8288, 0.165, 0.6237], ["Y", 0.8056, 0.3735, 0.8826], ["Y", 0.5094, 0.3436, 0.6521], ["O", 0.4983, 0.9879, 0.9628], ["O", 0.0633, 0.1799, 0.9087], ["In", 0.293, 0.9335, 0.7408], ["O", 0.7448, 0.2685, 0.7373], ["O", 0.7565, 0.758, 0.7391], ["O", 0.2769, 0.8625, 0.6988], ["O", 0.3812, 0.6372, 0.6792], ["Y", 0.8719, 0.491, 0.6538], ["Y", 0.6849, 0.0154, 0.937], ["O", 0.4817, 0.0067, 0.6277], ["In", 0.8917, 0.0788, 0.8818], ["Y", 0.1795, 0.4868, 0.6505], ["Y", 0.1826, 0.1398, 0.7059], ["In", 0.337, 0.8039, 0.9358], ["O", 0.5012, 0.9368, 0.7361], ["O", 0.4968, 0.4853, 0.9078], ["O", 0.6164, 0.8724, 0.858], ["O", 0.727, 0.0695, 0.6766], ["O", 0.2137, 0.7686, 0.7693], ["Y", 0.8715, 0.235, 0.7039], ["Y", 0.9154, 0.9663, 0.7487], ["Y", 0.0027, 0.3255, 0.9317], ["O", 0.3466, 0.6494, 0.6241], ["O", 0.036, 0.4427, 0.8891], ["O", 0.4913, 0.4838, 0.6226], ["In", 0.664, 0.1614, 0.6458], ["O", 0.1473, 0.8374, 0.627], ["O", 0.3275, 0.8619, 0.8587], ["O", 0.3365, 0.1647, 0.6262], ["O", 0.3037, 0.1045, 0.9025], ["O", 0.427, 0.5945, 0.7915], ["O", 0.6808, 0.8426, 0.9615], ["O", 0.1456, 0.0132, 0.748], ["O", 0.6591, 0.85, 0.6205], ["In", 0.5679, 0.2706, 0.7182], ["O", 0.4921, 0.9788, 0.9111], ["O", 0.7742, 0.4918, 0.8466], ["O", 0.8304, 0.6421, 0.6248], ["O", 0.1872, 0.2636, 0.7985], ["O", 0.2471, 0.3226, 0.6754], ["In", 0.1555, 0.0961, 0.9337], ["O", 0.7058, 0.7231, 0.8103], ["Y", 0.6214, 0.5852, 0.7704], ["In", 0.4396, 0.2998, 0.8851], ["In", 0.2434, 0.5903, 0.7747], ["Y", 0.2235, 0.6103, 0.8709], ["O", 0.4016, 0.1746, 0.6884], ["In", 0.012, 0.6725, 0.935], ["Y", 0.3965, 0.4781, 0.708], ["O", 0.1753, 0.7348, 0.9045], ["O", 0.7548, 0.8897, 0.9062], ["O", 0.0048, 0.5013, 0.9579], ["O", 0.8422, 0.5537, 0.909], ["O", 0.9954, 0.4117, 0.679], ["O", 0.8266, 0.0576, 0.7748], ["In", 0.3089, 0.216, 0.7708], ["In", 0.3707, 0.5179, 0.941], ["O", 0.025, 0.5077, 0.624], ["Y", 0.5395, 0.67, 0.6459], ["Y", 0.9632, 0.2271, 0.8033], ["O", 0.4911, 0.9126, 0.8041], ["O", 0.3829, 0.6617, 0.9077], ["O", 0.5225, 0.5121, 0.9641], ["O", 0.6024, 0.472, 0.7294]]}, "structure_after_r2scan": {"lattice_angstrom": [[9.567, 5.524, 0.0], [-9.567, 5.524, 0.0], [0.0, 0.0, 47.923]], "sites_fractional": [["Ga", 0.0023, 0.5014, 0.586], ["Ga", 0.1605, 0.8304, 0.5882], ["Ga", 0.9936, 0.9969, 0.5839], ["Ga", 0.1638, 0.3341, 0.5832], ["Ga", 0.3323, 0.6651, 0.5863], ["Ga", 0.3339, 0.165, 0.586], ["Ga", 0.4954, 0.4969, 0.5844], ["Ga", 0.6641, 0.8357, 0.5828], ["Ga", 0.4944, 0.9969, 0.5877], ["Ga", 0.6673, 0.3342, 0.585], ["Ga", 0.8289, 0.6616, 0.5866], ["Ga", 0.8329, 0.168, 0.5849], ["N", 0.1672, 0.6696, 0.5728], ["N", 0.3287, 0.9966, 0.5735], ["N", 0.1658, 0.164, 0.5727], ["N", 0.3312, 0.4991, 0.571], ["N", 0.4951, 0.8344, 0.5719], ["N", 0.4986, 0.3305, 0.5721], ["N", 0.6647, 0.6657, 0.5722], ["N", 0.8323, 0.0023, 0.5709], ["N", 0.6618, 0.1635, 0.573], ["N", 0.8337, 0.4988, 0.5721], ["N", 0.9957, 0.8304, 0.5728], ["N", 0.9969, 0.3337, 0.5712], ["Ga", 0.1671, 0.6676, 0.5321], ["Ga", 0.3326, 0.9989, 0.5322], ["Ga", 0.1671, 0.1663, 0.5314], ["Ga", 0.3334, 0.5007, 0.5309], ["Ga", 0.4984, 0.8337, 0.5314], ["Ga", 0.4998, 0.3328, 0.5313], ["Ga", 0.667, 0.6664, 0.5314], ["Ga", 0.8335, 0.0008, 0.5306], ["Ga", 0.6654, 0.1656, 0.5319], ["Ga", 0.8339, 0.5001, 0.5316], ["Ga", 0.9997, 0.8322, 0.5318], ["Ga", 0.9992, 0.3338, 0.531], ["N", 0.0, 0.5, 0.5179], ["N", 0.1667, 0.8333, 0.5179], ["N", 0.0, 0.0, 0.5179], ["N", 0.1667, 0.3333, 0.5179], ["N", 0.3333, 0.6667, 0.5179], ["N", 0.3333, 0.1667, 0.5179], ["N", 0.5, 0.5, 0.5179], ["N", 0.6667, 0.8333, 0.5179], ["N", 0.5, 0.0, 0.5179], ["N", 0.6667, 0.3333, 0.5179], ["N", 0.8333, 0.6667, 0.5179], ["N", 0.8333, 0.1667, 0.5179], ["Ga", 0.0, 0.5, 0.4771], ["Ga", 0.1667, 0.8333, 0.4771], ["Ga", 0.0, 0.0, 0.4771], ["Ga", 0.1667, 0.3333, 0.4771], ["Ga", 0.3333, 0.6667, 0.4771], ["Ga", 0.3333, 0.1667, 0.4771], ["Ga", 0.5, 0.5, 0.4771], ["Ga", 0.6667, 0.8333, 0.4771], ["Ga", 0.5, 0.0, 0.4771], ["Ga", 0.6667, 0.3333, 0.4771], ["Ga", 0.8333, 0.6667, 0.4771], ["Ga", 0.8333, 0.1667, 0.4771], ["N", 0.1667, 0.6667, 0.4637], ["N", 0.3333, 1.0, 0.4637], ["N", 0.1667, 0.1667, 0.4637], ["N", 0.3333, 0.5, 0.4637], ["N", 0.5, 0.8333, 0.4637], ["N", 0.5, 0.3333, 0.4637], ["N", 0.6667, 0.6667, 0.4637], ["N", 0.8333, 1.0, 0.4637], ["N", 0.6667, 0.1667, 0.4637], ["N", 0.8333, 0.5, 0.4637], ["N", 0.0, 0.8333, 0.4637], ["N", 1.0, 0.3333, 0.4637], ["Ga", 0.1667, 0.6667, 0.4229], ["Ga", 0.3333, 1.0, 0.4229], ["Ga", 0.1667, 0.1667, 0.4229], ["Ga", 0.3333, 0.5, 0.4229], ["Ga", 0.5, 0.8333, 0.4229], ["Ga", 0.5, 0.3333, 0.4229], ["Ga", 0.6667, 0.6667, 0.4229], ["Ga", 0.8333, 1.0, 0.4229], ["Ga", 0.6667, 0.1667, 0.4229], ["Ga", 0.8333, 0.5, 0.4229], ["Ga", 0.0, 0.8333, 0.4229], ["Ga", 1.0, 0.3333, 0.4229], ["N", 0.0, 0.5, 0.4095], ["N", 0.1667, 0.8333, 0.4095], ["N", 0.0, 0.0, 0.4095], ["N", 0.1667, 0.3333, 0.4095], ["N", 0.3333, 0.6667, 0.4095], ["N", 0.3333, 0.1667, 0.4095], ["N", 0.5, 0.5, 0.4095], ["N", 0.6667, 0.8333, 0.4095], ["N", 0.5, 0.0, 0.4095], ["N", 0.6667, 0.3333, 0.4095], ["N", 0.8333, 0.6667, 0.4095], ["N", 0.8333, 0.1667, 0.4095], ["Ga", 0.0, 0.5, 0.3687], ["Ga", 0.1667, 0.8333, 0.3687], ["Ga", 0.0, 0.0, 0.3687], ["Ga", 0.1667, 0.3333, 0.3687], ["Ga", 0.3333, 0.6667, 0.3687], ["Ga", 0.3333, 0.1667, 0.3687], ["Ga", 0.5, 0.5, 0.3687], ["Ga", 0.6667, 0.8333, 0.3687], ["Ga", 0.5, 0.0, 0.3687], ["Ga", 0.6667, 0.3333, 0.3687], ["Ga", 0.8333, 0.6667, 0.3687], ["Ga", 0.8333, 0.1667, 0.3687], ["N", 0.1667, 0.6667, 0.3553], ["N", 0.3333, 1.0, 0.3553], ["N", 0.1667, 0.1667, 0.3553], ["N", 0.3333, 0.5, 0.3553], ["N", 0.5, 0.8333, 0.3553], ["N", 0.5, 0.3333, 0.3553], ["N", 0.6667, 0.6667, 0.3553], ["N", 0.8333, 1.0, 0.3553], ["N", 0.6667, 0.1667, 0.3553], ["N", 0.8333, 0.5, 0.3553], ["N", 0.0, 0.8333, 0.3553], ["N", 1.0, 0.3333, 0.3553], ["H", 0.3333, 1.0, 0.3341], ["H", 0.1667, 0.1667, 0.3341], ["H", 0.3333, 0.5, 0.3341], ["H", 0.5, 0.8333, 0.3341], ["H", 0.6667, 0.6667, 0.3341], ["H", 0.6667, 0.1667, 0.3341], ["H", 0.8333, 0.5, 0.3341], ["H", 0.0, 0.8333, 0.3341], ["H", 1.0, 0.3333, 0.3341], ["Ga", 0.0027, 0.5014, 0.9971], ["Ga", 0.1712, 0.8342, 0.9986], ["Ga", 0.0023, 0.0032, 0.0016], ["Ga", 0.1716, 0.3369, 0.9979], ["Ga", 0.335, 0.6674, 0.0013], ["Ga", 0.3346, 0.1682, 0.9995], ["Ga", 0.5044, 0.5016, 0.002], ["Ga", 0.6688, 0.8338, 0.0001], ["Ga", 0.5016, 0.9993, 0.0017], ["Ga", 0.6653, 0.3279, 0.0005], ["Ga", 0.8363, 0.6683, 0.0007], ["Ga", 0.838, 0.1688, 0.9999], ["N", 0.1666, 0.6664, 0.013], ["N", 0.3345, 0.0013, 0.0131], ["N", 0.1703, 0.1714, 0.0129], ["N", 0.3352, 0.4999, 0.0134], ["N", 0.5026, 0.8331, 0.014], ["N", 0.5005, 0.332, 0.0139], ["N", 0.6716, 0.6697, 0.014], ["N", 0.8346, 0.0013, 0.014], ["N", 0.6698, 0.1652, 0.0139], ["N", 0.8347, 0.4989, 0.0122], ["N", 0.0047, 0.8347, 0.0129], ["N", 0.0057, 0.3373, 0.0121], ["Ga", 0.1659, 0.6664, 0.0537], ["Ga", 0.3329, 0.0, 0.054], ["Ga", 0.1677, 0.1683, 0.0539], ["Ga", 0.3328, 0.4994, 0.0541], ["Ga", 0.5006, 0.8333, 0.0545], ["Ga", 0.4998, 0.3326, 0.0543], ["Ga", 0.6677, 0.6676, 0.0545], ["Ga", 0.8331, 0.0003, 0.0543], ["Ga", 0.6674, 0.1665, 0.0544], ["Ga", 0.834, 0.4997, 0.0535], ["Ga", 0.001, 0.8334, 0.0539], ["Ga", 0.0013, 0.3345, 0.0533], ["N", 0.0, 0.5, 0.0676], ["N", 0.1667, 0.8333, 0.0676], ["N", 0.0, 0.0, 0.0676], ["N", 0.1667, 0.3333, 0.0676], ["N", 0.3333, 0.6667, 0.0676], ["N", 0.3333, 0.1667, 0.0676], ["N", 0.5, 0.5, 0.0676], ["N", 0.6667, 0.8333, 0.0676], ["N", 0.5, 0.0, 0.0676], ["N", 0.6667, 0.3333, 0.0676], ["N", 0.8333, 0.6667, 0.0676], ["N", 0.8333, 0.1667, 0.0676], ["Ga", 0.0, 0.5, 0.1084], ["Ga", 0.1667, 0.8333, 0.1084], ["Ga", 0.0, 0.0, 0.1084], ["Ga", 0.1667, 0.3333, 0.1084], ["Ga", 0.3333, 0.6667, 0.1084], ["Ga", 0.3333, 0.1667, 0.1084], ["Ga", 0.5, 0.5, 0.1084], ["Ga", 0.6667, 0.8333, 0.1084], ["Ga", 0.5, 0.0, 0.1084], ["Ga", 0.6667, 0.3333, 0.1084], ["Ga", 0.8333, 0.6667, 0.1084], ["Ga", 0.8333, 0.1667, 0.1084], ["N", 0.1667, 0.6667, 0.1217], ["N", 0.3333, 1.0, 0.1217], ["N", 0.1667, 0.1667, 0.1217], ["N", 0.3333, 0.5, 0.1217], ["N", 0.5, 0.8333, 0.1217], ["N", 0.5, 0.3333, 0.1217], ["N", 0.6667, 0.6667, 0.1217], ["N", 0.8333, 1.0, 0.1217], ["N", 0.6667, 0.1667, 0.1217], ["N", 0.8333, 0.5, 0.1217], ["N", 0.0, 0.8333, 0.1217], ["N", 1.0, 0.3333, 0.1217], ["Ga", 0.1667, 0.6667, 0.1626], ["Ga", 0.3333, 1.0, 0.1626], ["Ga", 0.1667, 0.1667, 0.1626], ["Ga", 0.3333, 0.5, 0.1626], ["Ga", 0.5, 0.8333, 0.1626], ["Ga", 0.5, 0.3333, 0.1626], ["Ga", 0.6667, 0.6667, 0.1626], ["Ga", 0.8333, 1.0, 0.1626], ["Ga", 0.6667, 0.1667, 0.1626], ["Ga", 0.8333, 0.5, 0.1626], ["Ga", 0.0, 0.8333, 0.1626], ["Ga", 1.0, 0.3333, 0.1626], ["N", 0.0, 0.5, 0.1759], ["N", 0.1667, 0.8333, 0.1759], ["N", 0.0, 0.0, 0.1759], ["N", 0.1667, 0.3333, 0.1759], ["N", 0.3333, 0.6667, 0.1759], ["N", 0.3333, 0.1667, 0.1759], ["N", 0.5, 0.5, 0.1759], ["N", 0.6667, 0.8333, 0.1759], ["N", 0.5, 0.0, 0.1759], ["N", 0.6667, 0.3333, 0.1759], ["N", 0.8333, 0.6667, 0.1759], ["N", 0.8333, 0.1667, 0.1759], ["Ga", 0.0, 0.5, 0.2168], ["Ga", 0.1667, 0.8333, 0.2168], ["Ga", 0.0, 0.0, 0.2168], ["Ga", 0.1667, 0.3333, 0.2168], ["Ga", 0.3333, 0.6667, 0.2168], ["Ga", 0.3333, 0.1667, 0.2168], ["Ga", 0.5, 0.5, 0.2168], ["Ga", 0.6667, 0.8333, 0.2168], ["Ga", 0.5, 0.0, 0.2168], ["Ga", 0.6667, 0.3333, 0.2168], ["Ga", 0.8333, 0.6667, 0.2168], ["Ga", 0.8333, 0.1667, 0.2168], ["N", 0.1667, 0.6667, 0.2301], ["N", 0.3333, 1.0, 0.2301], ["N", 0.1667, 0.1667, 0.2301], ["N", 0.3333, 0.5, 0.2301], ["N", 0.5, 0.8333, 0.2301], ["N", 0.5, 0.3333, 0.2301], ["N", 0.6667, 0.6667, 0.2301], ["N", 0.8333, 1.0, 0.2301], ["N", 0.6667, 0.1667, 0.2301], ["N", 0.8333, 0.5, 0.2301], ["N", 0.0, 0.8333, 0.2301], ["N", 1.0, 0.3333, 0.2301], ["H", 0.3333, 1.0, 0.2514], ["H", 0.1667, 0.1667, 0.2514], ["H", 0.3333, 0.5, 0.2514], ["H", 0.5, 0.8333, 0.2514], ["H", 0.6667, 0.6667, 0.2514], ["H", 0.6667, 0.1667, 0.2514], ["H", 0.8333, 0.5, 0.2514], ["H", 0.0, 0.8333, 0.2514], ["H", 1.0, 0.3333, 0.2514], ["O", 0.7983, 0.5575, 0.7852], ["O", 0.021, 0.8793, 0.9151], ["O", 0.4409, 0.1418, 0.7567], ["Y", 0.2567, 0.8318, 0.8149], ["In", 0.5418, 0.7719, 0.8199], ["Y", 0.1652, 0.9023, 0.8809], ["O", 0.0752, 0.8346, 0.8378], ["O", 0.4885, 0.3822, 0.7912], ["In", 0.3973, 0.7781, 0.7099], ["O", 0.925, 0.1505, 0.8427], ["O", 0.0386, 0.426, 0.7727], ["O", 0.1991, 0.6228, 0.8222], ["In", 0.8546, 0.4243, 0.7677], ["In", 0.3595, 0.4287, 0.8205], ["O", 0.4229, 0.3097, 0.8438], ["O", 0.752, 0.2626, 0.7973], ["O", 0.6722, 0.3379, 0.6243], ["Y", 0.8663, 0.6855, 0.8234], ["Y", 0.5642, 0.6972, 0.8859], ["O", 0.3268, 0.1614, 0.9604], ["O", 0.6828, 0.3142, 0.6783], ["O", 0.7964, 0.1818, 0.9039], ["O", 0.5964, 0.297, 0.9079], ["O", 0.1505, 0.3268, 0.6212], ["In", 0.1607, 0.172, 0.6411], ["O", 0.9141, 0.6641, 0.6823], ["O", 0.4148, 0.5904, 0.8508], ["In", 0.4767, 0.1402, 0.9379], ["In", 0.9598, 0.817, 0.6493], ["In", 0.7457, 0.6606, 0.7012], ["O", 0.7764, 0.8157, 0.6692], ["O", 0.9784, 0.9981, 0.6236], ["O", 0.9665, 0.1122, 0.715], ["Y", 0.6634, 0.4773, 0.9379], ["O", 0.1846, 0.3475, 0.9576], ["O", 0.844, 0.1769, 0.9616], ["In", 0.5358, 0.0064, 0.8683], ["Y", 0.3042, 0.9733, 0.6571], ["In", 0.8077, 0.9923, 0.6468], ["O", 0.6178, 0.2044, 0.8551], ["O", 0.6405, 0.3053, 0.9627], ["O", 0.9992, 0.0114, 0.9636], ["Y", 0.6197, 0.3311, 0.821], ["Y", 0.6226, 0.0656, 0.771], ["In", 0.8501, 0.847, 0.9404], ["O", 0.3441, 0.6105, 0.7366], ["O", 0.2938, 0.3109, 0.735], ["O", 0.1209, 0.0042, 0.6693], ["O", 0.8385, 0.6708, 0.961], ["O", 0.3434, 0.6653, 0.9631], ["O", 0.5642, 0.5324, 0.6773], ["O", 0.1806, 0.8252, 0.9599], ["O", 0.8268, 0.1648, 0.6235], ["Y", 0.8038, 0.3763, 0.8824], ["Y", 0.5091, 0.3466, 0.6516], ["O", 0.4984, 0.9894, 0.9629], ["O", 0.0587, 0.1811, 0.9087], ["In", 0.2911, 0.9391, 0.7407], ["O", 0.7414, 0.273, 0.737], ["O", 0.7524, 0.762, 0.7386], ["O", 0.2768, 0.8683, 0.699], ["O", 0.3791, 0.642, 0.6791], ["Y", 0.8691, 0.4924, 0.6535], ["Y", 0.6833, 0.0158, 0.937], ["O", 0.4793, 0.0093, 0.6275], ["In", 0.8884, 0.082, 0.8816], ["Y", 0.1758, 0.4878, 0.6504], ["Y", 0.1784, 0.1435, 0.7058], ["In", 0.3357, 0.8053, 0.9359], ["O", 0.5025, 0.9443, 0.7358], ["O", 0.4968, 0.4887, 0.9073], ["O", 0.6159, 0.8781, 0.8581], ["O", 0.7215, 0.0682, 0.6764], ["O", 0.2142, 0.7762, 0.7696], ["Y", 0.8643, 0.235, 0.7036], ["Y", 0.9116, 0.969, 0.7485], ["Y", 0.9996, 0.328, 0.9317], ["O", 0.3438, 0.6487, 0.6238], ["O", 0.034, 0.4459, 0.8892], ["O", 0.4922, 0.4868, 0.6224], ["In", 0.6627, 0.163, 0.6454], ["O", 0.1477, 0.8417, 0.627], ["O", 0.3267, 0.8675, 0.8588], ["O", 0.3363, 0.1681, 0.6262], ["O", 0.3013, 0.1094, 0.9023], ["O", 0.4259, 0.6014, 0.7914], ["O", 0.6804, 0.844, 0.9615], ["O", 0.1417, 0.0171, 0.7479], ["O", 0.6579, 0.8508, 0.6204], ["In", 0.5645, 0.2749, 0.718], ["O", 0.4902, 0.9808, 0.9112], ["O", 0.7731, 0.4976, 0.8465], ["O", 0.8312, 0.6443, 0.6247], ["O", 0.1851, 0.27, 0.7986], ["O", 0.2413, 0.3253, 0.6756], ["In", 0.1546, 0.1017, 0.9338], ["O", 0.7059, 0.73, 0.81], ["Y", 0.6193, 0.5905, 0.7702], ["In", 0.4418, 0.3024, 0.8848], ["In", 0.2421, 0.5968, 0.7746], ["Y", 0.2216, 0.6145, 0.871], ["O", 0.3985, 0.18, 0.6885], ["In", 0.0107, 0.6734, 0.9352], ["Y", 0.3919, 0.4818, 0.7078], ["O", 0.1739, 0.7376, 0.9044], ["O", 0.7537, 0.8905, 0.9059], ["O", 0.0036, 0.5019, 0.9582], ["O", 0.8409, 0.5528, 0.9092], ["O", 0.9893, 0.4095, 0.6784], ["O", 0.8253, 0.0641, 0.7745], ["In", 0.3059, 0.221, 0.7707], ["In", 0.3684, 0.5181, 0.9408], ["O", 0.0222, 0.5081, 0.6239], ["Y", 0.5357, 0.6716, 0.6457], ["Y", 0.961, 0.2337, 0.803], ["O", 0.4904, 0.9186, 0.8041], ["O", 0.3802, 0.6628, 0.9075], ["O", 0.5188, 0.511, 0.964], ["O", 0.601, 0.4762, 0.7295]]}, "definitions": "The barrier for holes is the channel's valence edge less the insulator's, and that for electrons is the insulator's conduction edge less the channel's. By our own rule, the glass's valence edge passes over one filled level for every 20 anions, which in oxides usually puts it 0.2 to 0.7 eV under the highest, and with nitrogen can put it further. Its conduction edge passes over up to as many empty levels that are spread over fewer than ten atoms.", "run_times": ["r²SCAN and HSE06 on the channel's crystal (4 atoms): 11 s on 16 vCPUs (Intel Xeon).", "melt, quench and vibrations of the glass with PET-MAD, 6 runs (105 atoms): 1,667 to 2,089 s each on 4 vCPUs (AMD EPYC).", "r²SCAN relaxation of the glass in the DFT code, 6 runs (105 atoms): 110 to 444 s each on 16 vCPUs (AMD EPYC, Intel Xeon).", "levels of the glass in the DFT code, once with HSE06 and twice with dielectric-dependent PBE0, 6 runs (105 atoms): 221 to 501 s each on 16 vCPUs (AMD EPYC, Intel Xeon).", "melt and quench of the insulator on the channel with PET-MAD, 10 runs (287 atoms): 706 to 2,665 s each on 16 vCPUs (AMD EPYC, Intel Xeon).", "r²SCAN relaxation of the stack in the DFT code, 10 runs (377 atoms): 378 to 695 s each on 16 vCPUs (AMD EPYC)."]}